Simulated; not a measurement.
{"step": "CH3NC(CH3)NCH* → CH3NC(CH3)NC* + H*", "face": "CoSi(100)", "about": "Part of a network of reactions for the thermal atomic layer deposition of CoSi on itself. The slab was cut from the crystal at rev-vdW-DF2's lattice (a = 4.419 Å), and is 7.5 Å thick, with its lowest 50% of atoms held and Co and Si outermost. In rev-vdW-DF2 it had the lowest surface energy, by only 1 to 3%, of 29 endings of 6 low-index faces that aren't polar, each in its smallest cell, at chemical potentials midway between those of the film's equilibria with its two neighbouring solids. In rev-vdW-DF2's tests of this slab with Cl, CO and an adatom, a finer k-mesh than the energies' moved an energy of adsorption by up to 0.008 eV (0.5%), a wider cell (where the site was the same) by 0.005 eV (0.3%), and more held layers by 0.01 eV (0.7%), where the percentages are of those energies' mean size. The clean slab has no moment in rev-vdW-DF2, but r²SCAN+rVV10 has a magnetic state that is 20 meV an atom lower, which isn't used.", "method": "Plane-wave PAW DFT in our DFT code. rev-vdW-DF2 made the structures and vibrations, from starts that learned potentials proposed, and r²SCAN+rVV10, optB88-vdW and RPBE are single points on those structures. optB88-vdW is close kin to rev-vdW-DF2, so their agreement shows little, and RPBE has no dispersion, so it binds large fragments too weakly. A star marks what is adsorbed. Each fragment is alone in its cell on a clean face, where a film that grows is crowded and rough. Energies are electronic, with no zero-point energy unless they say so. The slab is Co48Si48, with its lowest 48 atoms held, in a cell of 1.17 nm² by 25 Å, with a dipole correction. Its k-mesh is 2×2 shifted for structures and 3×3 for energies, which are extrapolated from a Gaussian smearing of 0.2 eV. Each energy had a search for lower electronic states. rev-vdW-DF2's also tested for a magnet, and the other methods have spin only where it found one. Wavenumbers are with the slab held still, so by the reduced mass the stretch of a bond to one of its atoms is too low, by up to about half where that atom is much the lighter. Reactants and products are each at their lowest found, and apart, from runs that aren't among those timed here. Atoms count as bonded within 1.22 times the sum of their covalent radii plus 0.1 Å, and hollows of different stacking aren't told apart.", "search": "The learned potential PET-MAD began 18 scans and 40 guesses with the bonds half made, and refined the lowest, which it also tried at 24 other places. Another learned potential climbed from 32 copies of the lowest tops. DFT tried 4 of the lowest paths, and a lower one may exist. Moves between sites and conformers are taken to be faster than the step. One calculator jumped between all these structures, which is the likely cause of any warning on its trajectory's energy.", "known_errors": ["Against 15 barriers of small molecules on Ru, Rh, Ir and NiAl, derived from measurements (three are those of functionals that match molecular beams, one of them RPBE), the mean absolute error was 0.41 eV (46% of the mean size) in rev-vdW-DF2, 0.50 (55%) in r²SCAN+rVV10, 0.35 (39%) in optB88-vdW and 0.16 (18%) in RPBE. On average rev-vdW-DF2 put the 7 from the gas 0.56 eV (77%) too low, the 5 splittings on the surface 0.29 eV (31%) too low and the 3 recombinations 0.28 eV (22%) too high. In rev-vdW-DF2, 29 differences between them of over 0.2 eV (0.87 on average) were 58% off, and 86% had the right sign. So rev-vdW-DF2 missed our pass mark (0.2 eV and 25%, with differences under 50% off and 85% right in sign). RPBE met it. Trends between faces are barely tested. No measured case had a halogen, a precursor or a large ligand, or was on Mo or a silicide.", "A random 162 steps were searched again on PET-MAD alone, about three times as hard and from another seed. In rev-vdW-DF2 its top was over 0.1 eV lower (about 14% of a typical barrier) in 24, and that much higher in 11. Only 10 of the lower ones were converged saddles that lead to the products, and those were at most 0.5 eV lower.", "As a test of the program alone, VASP made r²SCAN+rVV10 single points on the same structures for 1099 steps of smaller fragments without spin. Its barriers differed from our DFT code's by a mean 0.004 eV (0.6% of their mean size), and by at most 0.03."], "outcome": "The top is a saddle that was converged on DFT's forces, with a negative curvature along its mode. DFT relaxations from its two sides gave the structures before and after it. Those could stop at 0.05 eV/Å, so either may be a shelf and no true minimum.", "top_above_the_reactants_eV": {"rev-vdW-DF2": 1.07, "r²SCAN+rVV10": 1.09, "optB88-vdW": 1.16, "RPBE": 1.14, "range": "0.09 eV, 8% of their mean size (0.09 eV without RPBE)"}, "reaction_energy_eV": {"rev-vdW-DF2": 0.55, "r²SCAN+rVV10": 0.59, "optB88-vdW": 0.56, "RPBE": 0.5, "range": "0.09 eV, 16% of their mean size (0.04 eV without RPBE)", "signs": "agree"}, "rates": {"about": "By transition-state theory, at kT/h over the highest in free energy of the top and the two sides, with no tunnelling, diffusion or count of equivalent paths. Where two fragments meet, a constant is per site, and is to be multiplied by both coverages. The adsorbate's atoms vibrate harmonically on a rigid slab, with imaginary modes and those under 50 cm⁻¹ raised to that, which understates the entropy of what is loosely bound.", "°C": [200, 300, 400], "forward": {"rev-vdW-DF2_zero_point_change_to_the_top_eV": -0.11, "rev-vdW-DF2_prefactor_over_the_top_at_300_°C_per_s": "4.8e+12", "log10_rate_constant_per_s": {"rev-vdW-DF2": [2.4, 4.2, 5.5], "r²SCAN+rVV10": [2.3, 4.1, 5.5], "optB88-vdW": [1.5, 3.5, 4.9], "RPBE": [1.8, 3.7, 5.1], "range": [0.9, 0.7, 0.6], "range_without_RPBE": [0.9, 0.7, 0.6]}}, "backward": {"rev-vdW-DF2_zero_point_change_to_the_top_eV": 0.01, "rev-vdW-DF2_prefactor_over_the_top_at_300_°C_per_s": "1.8e+12", "log10_rate_constant_per_s": {"rev-vdW-DF2": [6.6, 7.6, 8.3], "r²SCAN+rVV10": [6.9, 7.9, 8.5], "optB88-vdW": [5.8, 6.9, 7.7], "RPBE": [5.5, 6.7, 7.5], "range": [1.4, 1.2, 1.0], "range_without_RPBE": [1.1, 1.0, 0.8]}}}, "in_rev-vdW-DF2": {"apart": {"CH3NC(CH3)NCH*": "C to 1 Co; N to 1 Si; N to 1 Co", "CH3NC(CH3)NC*": "C to 1 Co; N to 1 Co", "H*": "H to 1 Co and 1 Si"}, "along_the_path": {"before": {"eV_against_the_top_on_the_structures_mesh": -0.03, "parting_C1–H2_Å": 1.21, "bonded": "C to 1 Co and 1 Si; H to 1 Co; N to 1 Co"}, "top": {"eV_against_the_top_on_the_structures_mesh": 0.0, "parting_C1–H2_Å": 1.33, "bonded": "C to 1 Co and 1 Si; H to 1 Co; N to 1 Co"}, "after": {"eV_against_the_top_on_the_structures_mesh": -0.34, "parting_C1–H2_Å": 2.39, "bonded": "C to 2 Co and 1 Si; H to 1 Co; N to 1 Co"}}, "at_the_top": {"bonds_to_the_slab_Å": {"C1–Co(s)": [1.87], "C1–Si(s)": [1.99], "H2–Co(s)": [1.56], "N9–Co(s)": [1.96]}, "own_bonds_Å": {"C1–H2": 1.33, "C1–N3": 1.3, "N3–C4": 1.34, "C4–C5": 1.51, "C4–N9": 1.33, "N9–C10": 1.48}, "bader_charge_e": -0.88, "bader_charges_e": {"C1": -0.08, "N3": -1.23, "C4": 1.04, "C5": 0.03, "N9": -1.06, "C10": 0.3}, "work_function_eV": {"clean": 4.79, "with_it": 4.19}, "d_band_centre_of_the_bonded_atoms_when_clean_eV": -1.05, "largest_move_of_a_slab_atom_Å": 0.2, "wavenumbers_cm-1": "26 38 103 116 128 209 239 250 273 315 370 429 482 544 564 599 802 936 995 1006 1038 1070 1112 1282 1346 1360 1404 1420 1440 1447 1464 1503 1928 2919 2946 3001 3007 3038 3065", "structure_Å": "C1 0.00 0.00 1.19; H2 -1.00 0.81 1.52; N3 0.71 -0.05 2.27; C4 1.71 -0.84 2.69; C5 2.17 -0.52 4.09; H6 2.14 -1.40 4.75; H7 3.20 -0.13 4.10; H8 1.51 0.25 4.50; N9 2.26 -1.82 1.97; C10 3.30 -2.60 2.67; H11 3.87 -1.99 3.38; H12 4.00 -3.02 1.94; H13 2.83 -3.44 3.22; Si(s) -0.28 -1.53 -0.05; Co(s) -1.19 0.77 -0.02; Co(s) 1.89 -2.37 0.13"}}, "doubts": ["Some of these results are doubtful; see the notes after them."], "notes_on_the_results": {"doubts": ["On a rigid slab the saddle has no imaginary mode, so its lowest one is left out of the rates."]}, "run_times": ["a search for a fragment's poses with the learned potential PET-MAD (109 atoms): 1,107 s on 16 vCPUs (AMD EPYC).", "a search for a step's saddles with the learned potential PET-MAD (109 atoms): 1,691 s on 16 vCPUs (AMD EPYC).", "rev-vdW-DF2 search for a saddle and its ends in our DFT code, with the learned potential PET-MAD choosing the steps, 2 runs (109 atoms): 332 to 1,244 s each on 16 vCPUs (AMD EPYC).", "rev-vdW-DF2 relaxation of a slab in our DFT code (96 atoms): 26 s on 16 vCPUs (AMD EPYC).", "rev-vdW-DF2 single point on a slab in our DFT code, with a search for lower electronic states, 3 runs (96 to 109 atoms): 18 to 516 s each on 16 vCPUs (AMD EPYC).", "r²SCAN+rVV10 single point on a slab in our DFT code, with a search for lower electronic states, 2 runs (96 to 109 atoms): 162 to 173 s each on 16 vCPUs (AMD EPYC).", "optB88-vdW single point on a slab in our DFT code, with a search for lower electronic states, 2 runs (96 to 109 atoms): 42 to 54 s each on 16 vCPUs (AMD EPYC).", "RPBE single point on a slab in our DFT code, with a search for lower electronic states, 2 runs (96 to 109 atoms): 36 to 70 s each on 16 vCPUs (AMD EPYC).", "searches for saddles and their ends with a learned potential, and not DFT (109 atoms): 27 s on one shared H100.", "rev-vdW-DF2 force constants of an adsorbate by finite differences in our DFT code, 3 runs (109 atoms): 397 to 999 s each on 16 vCPUs (AMD EPYC, Intel Xeon)."]}